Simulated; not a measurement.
{"formula": "C12H11ClN2O8", "space_group": "C2/c", "property": "effective masses", "method": {"name": "r²SCAN+rVV10 without spin–orbit coupling or phonons, as the bare bands' conductivity masses, averaged over each edge's carriers at 300 K", "program": "The DFT code and BoltzTraP2 26.3.1"}, "notes": ["A carrier's mass is the harmonic mean over directions.", "The distance to the next band is the least at one k-point, among the states within 0.1 eV of the edge.", "A density-of-states mass gives the effective density of states at 300 K, and can lie under the conductivity mass where a band isn't parabolic.", "Values are capped at 50 mₑ. A heavier mass is only rough, and the interpolation's noise can make it far too light.", "Coordinates of k are in the reciprocal axes of the conventional cell.", "The remaining notes are on the crystal's structure and ground state.", "In a crystal of molecules, the gap in r²SCAN+rVV10 was typically 35 to 45% narrower than by G₀W₀ in our tests."], "caution": "Some of these results are doubtful; see the notes after them.", "values": {"electron_mass_mₑ": 3.3, "electron_masses_by_direction_mₑ": {"at 2° from [10−1]": 2.0, "at 13° from [101]": 4.4, "along b": 5.7}, "electron_density_of_states_mass_mₑ": 4.5, "effective_density_of_conduction_states_at_300_K_per_cm3": 2.4e+20, "conduction_bottom_at": "zone-boundary point k = (0.5, 0.5, −0.5)", "distance_to_the_next_conduction_band_eV": 0.05, "hole_mass_mₑ": "over 50", "hole_masses_by_direction_mₑ": {"at 14° from c": "over 50", "at 14° from the normal to the bc plane": "over 50", "along b": "over 50"}, "hole_density_of_states_mass_mₑ": 32, "effective_density_of_valence_states_at_300_K_per_cm3": 4.5e+21, "valence_top_at": "Γ", "distance_to_the_next_valence_band_eV": 0.0}, "structure": {"cell": {"a": 11.444, "b": 9.47, "c": 13.578, "beta": 114.47}, "sites": [["C", "8f", 0.0998, 0.1965, 0.588], ["C", "8f", 0.1106, 0.2268, 0.6909], ["C", "8f", 0.1204, 0.3039, 0.5275], ["C", "8f", 0.151, 0.4393, 0.5706], ["C", "8f", 0.1573, 0.4647, 0.6729], ["C", "8f", 0.1779, 0.4466, 0.0066], ["H", "4c", 0.25, 0.25, 0], ["H", "8f", 0.0768, 0.0903, 0.5568], ["H", "8f", 0.0995, 0.1493, 0.7448], ["H", "8f", 0.1136, 0.2843, 0.4467], ["H", "8f", 0.1476, 0.3831, 0.808], ["H", "8f", 0.1747, 0.4323, 0.2105], ["O", "8f", 0.0504, 0.0493, 0.3456], ["O", "8f", 0.1017, 0.2266, 0.2469], ["O", "8f", 0.1544, 0.4721, 0.9106], ["O", "8f", 0.2235, 0.331, 0.0566], ["N", "8f", 0.1378, 0.3588, 0.7293], ["Cl", "4e", 0, 0.1389, 0.25]], "relaxed_in": "r²SCAN+rVV10", "starting_structure": "a measured one from the Crystallography Open Database"}, "ground_state": {"method": "r²SCAN+rVV10", "program": "dft", "energy_above_hull_meV_per_atom": 428, "magnetic_order": "none"}, "notes_on_the_results": {"notes": ["Holes, whose edge lies at Γ: 94 mₑ at 14° from c, 170 at 14° from the normal to the bc plane and 190 along b, with a harmonic mean of 140. Their density-of-states mass, with all bands and valleys, is 31.7 mₑ. At the edge's own wavevector, the next band lies 0.04 eV lower. Among the states within 0.1 eV of the edge, that vertical distance falls to zero.", "HSE06 puts the valence top at zone-boundary point k = (0.5, 0.5, 0), so the holes' masses may differ from these.", "The remaining notes are on the crystal's structure and ground state.", "Its volume ends 7% smaller than in the measured structure from which it began. The calculation leaves out thermal and zero-point expansion."], "on_the_method": {"known_error": "We have no test on crystals of molecules or on bands as narrow as its electrons' and holes', whose masses depend strongly on the functional, and whose real carriers often hop as small polarons."}}, "run_times": {"this_property": ["r²SCAN+rVV10 single point with band energies, 5 runs (68 atoms, 18 k-points): from 25 s (bands at 30 k-points) to 1.9 min (bands at 320 k-points) on 16 vCPUs, summing to 5.7 min.", "BoltzTraP2, band interpolation and Boltzmann transport (68 atoms, 16 bands, 469 irreducible k-points): 4 s on 4 vCPUs (AMD EPYC).", "Together these used 91 vCPU-minutes."]}}